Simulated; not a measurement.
{"formula": "Nb6MoCr", "space_group": "I4/mmm", "property": "orbital make-up of the electronic states", "method": {"name": "r²SCAN, with Löwdin's projections of the states", "program": "our DFT code", "known_error": "In our tests on 61 crystals, our DFT code and VASP agreed within 0.05 eV on a centre and 1 point on a share nine times in ten, but another choice of orbitals often changes a share by 10 to 60% of itself, and typically moves a centre by 0.1 eV, or by 0.3 for an early metal's d and 0.7 for a metal's p."}, "notes": ["Our DFT code projects the states on free atoms' orbitals, made orthogonal by Löwdin's method, and our own script averages over energy, so counts and shares are approximate.", "A shell's centre is the mean energy of the middle 80% of its filled states, over all its element's atoms, and its marks are the means around their 10% and 90% points. Its count includes its share of the bonds, so a formally empty shell has one too.", "Energies are from the Fermi level, and states are counted down to −17 eV. A shell may have gaps between its marks, so its centre is a mean and needn't be a level. Weight in a distant band can pull a mark far out, and the centre too.", "Densities of states are of both spins, and are converged to about 5%, except beside narrow peaks and in dips. Those at the Fermi level are averaged over about 0.1 eV, so beside a steep edge they take in its tail.", "The rest of the states lies in shells that aren't named, such as most elements' outer s, or in no orbital, as between the atoms. Most metals' empty p shells aren't projected on, so their neighbours' counts and shares take in part of that weight.", "The remaining notes are on the crystal's structure and ground state.", "r²SCAN puts the magnetic metals Cr, Fe and Co too low in energy beside many of their compounds, so one that has been made can seem unstable, most of all where that element is among its competing phases.", "r²SCAN can give a metal moments that are too large, or that the real one lacks, and can choose the wrong order."], "structure": {"cell": {"a": 4.568, "c": 13.054}, "sites": [["Nb", "4e", 0, 0, 0.2514], ["Nb", "8g", 0, 0.5, 0.1202], ["Mo", "2a", 0, 0, 0], ["Cr", "2b", 0, 0, 0.5]], "relaxed_in": "r²SCAN", "starting_structure": "a calculated one from the Alexandria database"}, "values": {"filled_shells": {"Nb 4d": {"electrons_per_atom": 4.2, "centre_eV": -1.85, "lower_mark_eV": -3.5, "upper_mark_eV": -0.4}, "Mo 4d": {"electrons_per_atom": 5.3, "centre_eV": -2.01, "lower_mark_eV": -3.6, "upper_mark_eV": -0.6}, "Cr 3d": {"electrons_per_atom": 5.0, "centre_eV": -1.72, "lower_mark_eV": -3.2, "upper_mark_eV": -0.4}}, "states_at_the_fermi_level_per_eV_per_atom": 0.99, "mean_states_per_eV_per_atom_in_ranges_from_the_fermi_level": {"−1.5 to 0 eV": 1.31, "−0.3 to 0 eV": 1.2, "0 to 0.3 eV": 0.88, "0 to 1.5 eV": 0.68}, "shares_at_the_fermi_level_percent": {"Nb 4d": 62, "Cr 3d": 16, "Mo 4d": 7, "the rest": 15}, "states_at_the_fermi_level_per_eV_per_atom_of_its_element": {"Nb 4d": 0.82, "Mo 4d": 0.59, "Cr 3d": 1.23}}, "ground_state": {"method": "r²SCAN", "program": "our DFT code", "energy_above_hull_meV_per_atom": 69, "magnetic_order": "ferromagnetic"}, "notes_on_the_results": {"notes": ["Within 1.5 eV of the Fermi level the density of states, per eV and atom and averaged over about 0.1 eV, is highest (1.49) at −0.45 eV. It stays above half of that from −2.28 to +0.33 eV, which reaches beyond those 1.5 eV. Within 1.5 eV of the Fermi level it is lowest (0.52) at +0.90 eV."]}, "run_times": {"this_property": ["Our DFT code, r²SCAN single point with density of states (8 atoms, 8×8×8 k-mesh, 15×15×15 k-mesh for the density of states, spin-polarised): 61 s on 16 vCPUs (Intel Xeon)."]}}